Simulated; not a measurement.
{"formula": "KAg2SbS4", "space_group": "I-42m", "property": "electric field gradients and quadrupole couplings", "method": {"name": "r²SCAN+rVV10", "program": "dft", "known_error": "In our tests on 74 crystals, 83 quadrupole couplings of various elements lay typically 10% from the measured ones, and within 25% four times in five, though small ones can be far off."}, "notes": ["The gradients are for atoms at rest. Vzz is the tensor's principal value of largest size. A coupling is the size of eQVzz/h, for the isotope's tabulated quadrupole moment Q (Stone, IAEA, INDC(NDS)-0833, 2021).", "Spin–orbit coupling is left out, which can move the gradients at and beside Sb. In our tests it moved some heavy elements' by next to nothing, and Bi's in Bi₂Se₃ by over half.", "The remaining notes are on the crystal's structure and ground state.", "r²SCAN+rVV10 puts Cu's and Ag's filled d levels too high, so such a compound's gap is typically 0.6 to 1.1 eV too narrow, and can close."], "structure": {"cell": {"a": 6.865, "c": 8.349}, "sites": [["K", "2a", 0, 0, 0], ["Ag", "4d", 0, 0.5, 0.25], ["Sb", "2b", 0, 0, 0.5], ["S", "8i", 0.1996, 0.1996, 0.3409]], "relaxed_in": "r²SCAN+rVV10", "starting_structure": "a measured one from the Crystallography Open Database"}, "values": {"sites": {"K": {"Vzz_1e21_V_per_m2": 0.38, "asymmetry": 0.0, "isotope": "39K", "quadrupole_coupling_size_MHz": 0.549, "highest_NQR_line_MHz": 0.275}, "Ag": {"Vzz_1e21_V_per_m2": 10.3, "asymmetry": 0.0}, "Sb": {"Vzz_1e21_V_per_m2": 1.41, "asymmetry": 0.0, "Vzz_axis": "along c", "isotope": "121Sb", "quadrupole_coupling_size_MHz": 18.5, "highest_NQR_line_MHz": 5.55}, "S": {"Vzz_1e21_V_per_m2": 17.6, "asymmetry": 0.58, "isotope": "33S", "quadrupole_coupling_size_MHz": 29.6, "highest_NQR_line_MHz": 15.6}}}, "ground_state": {"method": "r²SCAN+rVV10", "program": "dft", "energy_above_hull_meV_per_atom": 8, "magnetic_order": "none"}, "notes_on_the_results": {"notes": ["By Löwdin's projections, Sb's p orbital along the axis of Vzz holds 0.83 electrons, and the two across it 0.83 each on average. These counts move charge from anions to cations, so they compare only between sites with like neighbours, and to about 0.03 electron. In our tests an imbalance of under 0.2 electron followed the gradient poorly."]}, "run_times": {"this_property": ["r²SCAN+rVV10 single point with electric field gradients (8 atoms, 192 k-points): 16 s on 4 vCPUs (AMD EPYC).", "r²SCAN+rVV10 single point (8 atoms, 192 k-points): 12 s on 4 vCPUs (AMD EPYC).", "Together these used 1.9 vCPU-minutes."]}}